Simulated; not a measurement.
{"formula": "Sc2Si2O7", "space_group": "C2/m", "property": "point defect", "of": {"defect": "N on O's site", "site": ["O", "4i", 0.3939, 0, 0.7204]}, "method": {"name": "r²SCAN supercell at one k-point, searched from several starting structures in PBEsol, relaxed in VASP, given its energies by single points in our DFT code, corrected for its size, and set against HSE06's band edges", "program": "VASP 6.6.1 for the supercells' structures, with our DFT code for their energies, our DFT code for the band edges and the permittivity, and pydefect 0.10.1 for the correction", "known_error": "Twenty-four acceptors' levels were 0.26 eV from measured ones on average, and mostly too deep; formation energies were 0.5 eV off for Schottky and Frenkel pairs, nearly all in halides, and a like calculation of neutral oxygen vacancies was 0.8 eV off. All those tests but the oxygen vacancies' had VASP's energies for the supercells, and not our DFT code's. The cells weren't relaxed again in our DFT code, which would usually change the energies only slightly. A capture's relaxation and emission peak are more sensitive to that."}, "notes": ["The remaining notes are on the crystal's structure and ground state.", "The gap in r²SCAN is typically 20 to 30% too narrow, by our tests."], "caution": "Some of these results are doubtful; see the notes after them.", "structure": {"cell": {"a": 6.514, "b": 8.5, "c": 4.688, "beta": 102.81}, "sites": [["Sc", "4g", 0, 0.3097, 0], ["Si", "4i", 0.2239, 0, 0.408], ["O", "2c", 0, 0, 0.5], ["O", "4i", 0.3939, 0, 0.7204], ["O", "8j", 0.2359, 0.1575, 0.2131]], "relaxed_in": "r²SCAN", "starting_structure": "a measured one from the Crystallography Open Database"}, "values": {"host_band_gap_eV": 6.39, "stable_charges": [3, 2, 1, 0, -1], "further_charges_may_be_stable": true, "transition_levels": [{"charges": "+3/+2", "above_valence_band_eV": 1.32, "below_conduction_band_eV": 5.07}, {"charges": "+2/+1", "above_valence_band_eV": 1.44, "below_conduction_band_eV": 4.95}, {"charges": "+1/0", "above_valence_band_eV": 1.59, "below_conduction_band_eV": 4.8}, {"charges": "0/-1", "above_valence_band_eV": 2.94, "below_conduction_band_eV": 3.44}], "formation_energy_with_fermi_level_at_valence_band_top_eV": {"+3": null, "+2": null, "+1": null, "0": 2.39, "-1": 5.34}, "formation_energy_with_fermi_level_in_mid_gap_eV": 2.14, "growth_for_these_energies": {"favours_the_defect": "most", "chemical_potentials_from_elements_at_0_K_eV": {"N": -1.03, "O": -3.82}, "in_equilibrium_with": ["N₂ gas at 1000 K and 1 bar", "solid Sc₂O₃ from the Materials Project", "solid Si₂ON₂ from the Materials Project"]}, "unpaired_electrons": {"+3": null, "+2": null, "+1": null, "0": 1, "-1": 0}, "capture_of_a_carrier": {"charge_before": 0, "captures": "electron", "zero_phonon_line_eV": 3.44, "relaxation_energy_eV": 1.42, "mean_phonon_energy_meV": 73, "huang_rhys_factor": 19.6, "classical_barrier_to_nonradiative_capture_eV": 0.72, "emission_peak_if_radiative_eV": 2.02, "emission_width_at_300_K_eV": 0.8}}, "ground_state": {"method": "r²SCAN", "program": "our DFT code", "energy_above_hull_meV_per_atom": 0, "magnetic_order": "none"}, "notes_on_the_results": {"notes": ["Charges from +3 to −1 were calculated, in a supercell of 88 atoms whose images lie 10.2 Å apart. There, at one mean-value k-point, away from Γ, VASP relaxed 17 defect structures with PBEsol, and then, with r²SCAN, the best at each charge that the defect held. A relaxation stops, often at its first step in the second functional, once it is predicted to gain under 4 meV more in the first or 8 meV in the second, and that gain is counted. One that runs out of steps may have up to 50 meV left. The size correction (after Kumagai and Oba) uses a static permittivity of 8.6 to 11.3 by axis. Of three sites it is on the one that is lowest at a charge of −1, by 0.15 and 0.26 eV in PBEsol. Its other charges were started only there, and on another site its levels may differ.", "Aligned by the mean electrostatic potential, HSE06's valence-band top lies 0.80 eV below r²SCAN's, and its conduction-band bottom 0.61 eV above r²SCAN's, whose gap is 4.98 eV with the supercell's settings. Unless it is said below, a deep level stays put while those edges move, so its depth changes by that edge's shift.", "The formation energies and levels are from single points in our DFT code with r²SCAN, at the same k-point, on the structures that VASP relaxed: the perfect cell's and the defect's at charges of +3, +2, +1, 0 and −1. The elements' energies are our DFT code's too, as the chemical potentials are. The structures, the spins, the orbitals that decide which states count and the relaxation that follows a capture are VASP's. So are r²SCAN's own gap and band edges above, and the energy by which the perfect crystal traps a carrier, which therefore compares only roughly with the energies here.", "At a charge of −1, it has 2 Si at 1.68 to 2.02 Å and 2 Sc at 2.11 Å, where O had 1 Si at 1.63 Å and 2 Sc at 2.10 Å, and lies 0.4 Å off the site. At a charge of 0, with one unpaired electron and 72% of the atoms' spin on one N, it has 1 Si at 1.70 Å and 2 Sc at 2.15 Å, where O had 1 Si at 1.63 Å and 2 Sc at 2.10 Å. At a charge of +1, it has 1 O at 1.58 Å and 1 Si at 1.72 Å, where O had 1 Si at 1.63 Å and 2 Sc at 2.10 Å (of which 2 Sc are now 2.33 Å away), and lies 0.5 Å off the site. At a charge of +2, with one unpaired electron and 88% of the atoms' spin on one O and one N, it has 1 O at 1.37 Å, 1 Si at 1.71 Å and 2 Sc at 2.28 Å, where O had 1 Si at 1.63 Å and 2 Sc at 2.10 Å, and lies 0.3 Å off the site, and one O atom has moved 0.9 Å towards the defect's site. At a charge of +3, with two unpaired electrons and 88% of the atoms' spin on one O and one N, it has 1 O at 1.24 Å and 1 Si at 1.80 Å, where O had 1 Si at 1.63 Å and 2 Sc at 2.10 Å (of which 2 Sc are now 2.53 Å away), and lies 0.6 Å off the site, and one O atom has moved 1.1 Å towards the defect's site.", "At a charge of 0 the defect can capture an electron from the conduction-band bottom, which frees 3.44 eV. The atoms then move, by 3.0 amu^½ Å in mass-weighted distance, and give 1.42 eV to phonons, so the emission peaks at 2.02 eV. Of that relaxation, 0.41 eV is the correction for the cell's size, mostly for the ions' polarisation beyond it. The motion and its forces are only those within the cell. By the forces that set off that motion, the phonons' mean energy is 73 meV, and so the Huang–Rhys factor is 20. That makes the band 0.76 eV wide at half its height in the cold, and 0.80 eV at 300 K. The two states' parabolas cross 0.72 eV up, which is the classical barrier to capture without light. Any error in HSE06's gap passes into these energies. Stiff modes rule the phonons' mean energy, so the Huang–Rhys factor is a lower bound. The electron is taken from its band's edge, though by this method it first traps itself in this crystal, by 0.48 eV, which would lower the zero-phonon line by as much. In our tests in GaN, this method's emission peaks were 0.15 to 0.9 eV too low.", "N₂ and O₂ are taken as no richer than at 1000 K and 1 bar, and all else is at 0 K. With the Fermi level near enough to the valence-band top, or less than 1.05 eV below the conduction-band bottom, its energy may be below zero, and if so it would form until it had pushed the Fermi level back.", "The charges +2 and +1 came out stable by no more than this method's error, so they may not all be stable. No charge more positive than +3 was calculated, though it may reach one, so a level may be missing, and the formation energy too high. Each charge's spin was chosen in PBEsol, at a k-point that splits degenerate levels, so a higher one may be the true one. Only the nearest neighbours are listed, so longer bonds may be left out. HSE06 often makes so wide a gap too narrow, by a few tenths of an eV or, in the widest, by over 2 eV, so levels may lie further from one edge or both than is given, and one just inside the true gap may be missed. The edges' error also passes into the formation energies of charged states, and of those with a shallow or localised carrier.", "At one or more charges, the potentials at the distant atoms, on which the correction for the supercell's size is aligned, disagree among themselves. So that correction is unusually uncertain there, and the values that it's likeliest to spoil aren't given.", "With two or more holes, this defect may have a lower structure than the search found, since the atoms around it can then bond or move in more ways than were tried. So the values that this is likeliest to change aren't given, and the others are for the structures that were found."]}, "run_times": {"this_property": ["Our DFT code, r²SCAN single point, 7 runs: from 6 s (11 atoms, 80 k-points) to 90 s (88 atoms, 1 k-point, spin-polarised, charged cell) on 4 vCPUs, summing to 6.5 min.", "Our DFT code, HSE06 single point with band energies (11 atoms, 48 k-points, bands at 2 k-points): 16 s on 16 vCPUs (AMD EPYC).", "Our DFT code, r²SCAN single point with band energies (11 atoms, 144 k-points, bands at 4 k-points): 8 s on 4 vCPUs (AMD EPYC).", "Our DFT code, r²SCAN DFPT Γ-point phonons, permittivity and Born charges with their ground state (11 atoms, 80 k-points, further k-points of its own for the field's response): 67 s on 16 vCPUs (Intel Xeon).", "pydefect, finite-size charge corrections, 20 runs: 2 to 4 s each on 4 vCPUs (AMD EPYC), summing to 51 s.", "Its runs, timed or not, include those on the perfect crystal, and any on an element, but not those behind its hull of competing phases."]}}